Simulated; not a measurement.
{"title": "First ligand exchange, on hydroxylated α-Al₂O₃(0001), with 15.3 bridging OH per nm²: Si(NCO)₄ binds at O–H and loses NCO as HNCO", "sort": "first ligand exchange", "process": "Steps of this sort occur in a precursor's half-cycle of atomic layer deposition. These molecules and this surface are one of many combinations that were calculated for comparison, and need not be a working process.", "equation": "O–H* + Si(NCO)₄ → O–Si(NCO)₃* + HNCO", "notation": "A star marks what is bound to the surface. NCO is isocyanato.", "surface": "hydroxylated α-Al₂O₃(0001), with 15.3 bridging OH per nm²", "molecules": ["Si(NCO)₄, tetrakis(isocyanato)silane", "HNCO, isocyanic acid"], "series": [{"series": "on several surfaces: Si(NCO)₄ binds at X–H and loses NCO as HNCO", "what_changes": "the surface", "here": "hydroxylated α-Al₂O₃(0001), with 15.3 bridging OH per nm²"}, {"series": "on hydroxylated α-Al₂O₃(0001), with 15.3 bridging OH per nm²: SiL₄ binds at O–H and loses L as HL", "what_changes": "the ligand L", "here": "NCO"}], "method": {"slab": "The slab was cut from the bulk crystal, with 4 Al–O₃–Al layers, of which the lowest is held. Each outer Al was replaced by three H. Its back is bare and relaxed. The cell has r²SCAN+rVV10's own lattice constants. For this record DFT relaxed all but the 35 held atoms of the slab's 154 (Al₄₉H₂₁O₈₄), in a periodic cell of 12.58 by 12.58 Å at 120° (1.37 nm²) that is 27.5 Å high. Any DFT that went into making the slab beforehand, as for its lattice constants, was done in our DFT code, another plane-wave PAW code.", "dft": "Plane-wave PAW DFT in VASP 6.6.1, with a cutoff of 500 eV, the Γ point alone, Gaussian smearing of 0.01 eV and a dipole correction. Each gas is one molecule in a box, at the same cutoff. The PAW datasets are VASP's Al, C_GW_new, H_GW, N_GW_new, O_GW_new and Si, whose projectors are applied in real space on slabs. Structures were converged on r²SCAN+rVV10's own forces, to 0.03 eV/Å unless a doubt says otherwise, by our optimiser, in which a learned potential only chooses the next point. Each energy is then a single point from a fresh start, with its total moment held at a whole number. Where a closed shell on a slab had orbitals that polarise easily, or a narrow gap, a start with opposed moments was tried too, and a triplet if that won, if the gap was narrow or, in r²SCAN+rVV10, if one atom had filled and empty levels close together. A molecule with a small gap was tried at other total moments. Other methods began from r²SCAN+rVV10's moments, and on a slab kept an open shell's total. The lowest state is given, and that search can miss a lower one. The values in HSE06-D3(BJ), rev-vdW-DF2 and RPBE are such single points on r²SCAN+rVV10's structures, and not those methods' own minima or saddles. RPBE has no dispersion term, so can put a state that dispersion binds, as it does a large adsorbed molecule, far too high. Short launches in RPBE start each run, seed its spins, and print the charges of r²SCAN+rVV10's orbitals, which they then hold still. Their energies and forces, of which VASP can warn, aren't used.", "search": "Paths were searched with the potential PET-MAD (PET-MAD-S 1.6, learned from r²SCAN without spin), with D3(BJ) added. From 18 choices of reacting atoms it relaxed 219 poses with the bonds half made, tried to climb from 34 of them to saddles, and drove the bonds from 20 other starts, and found 14 paths, repeats included. The choices were of these sorts: at an OH bonded to two Al, with that group's own hydrogen; at an OH bonded to two Al, with the proton of a neighbour, an OH bonded to two Al. A second learned potential made 187 further searches for saddles and relaxed 200 poses of the adsorbed gas. 2 of the lowest paths were then tried in DFT. The record gives one that runs downhill from the gas if there is one, and otherwise the lowest, preferring those without side reactions. Each saddle has a negative curvature in DFT, and was followed down on both sides. A lower path, or another reaction altogether, may exist. Any barrier between the gas and the path's start wasn't searched for in DFT.", "zero_point_terms": "They are harmonic, from the vibrations of 14 atoms at and around the reacting bonds, with all the others held. Each is for r²SCAN+rVV10's own states, and needn't suit a method whose value is between others. None is given for a value whose free molecule isn't wholly among those atoms. DFT's are from central differences of 0.03 Å, which soften the turning of an X–H, so that a free H₂'s or HF's reads up to about 200i cm⁻¹. "}, "known_errors": ["This sort of step missed our check against measurements. Against 4 measured apparent activation energies, of silanes with silica's OH and of water with Al–CH₃, with zero-point terms added, r²SCAN+rVV10 was off by 0.27 eV on average (31% of their mean size), and too low in 2. On the same structures the error was 0.26 eV (30%) in HSE06-D3(BJ), 0.28 eV (33%) in rev-vdW-DF2, 0.48 eV (56%) in RPBE. Of 5 differences over 0.3 eV between those cases, r²SCAN+rVV10 had the right sign in 3, and was off by 0.45 eV (55%) on average. One reference was measured in supercritical CO₂, and one is our slope through two measured rates. No barrier of a metal precursor, or on a nitride, was checked. As a rough test of energies, one molecule's ligand exchanges in r²SCAN+rVV10 released this share of a whole cycle's measured heat, which includes the film's condensation: 72% for Al₂O₃. These checks, and any counts of repeated searches, are from calculations in our DFT code, another code. On our DFT code's structures for 81 cases, VASP's barriers and energies differed from that code's by a mean 0.016 eV in r²SCAN+rVV10 (1.4% of their mean size), by 0.009 eV or less in HSE06-D3(BJ) and RPBE (under 1%), and by 0.031 eV in rev-vdW-DF2 (3%). In the 38 quickest of 64 cases that were repeated whole, r²SCAN+rVV10's values differed by a median 0.013 eV (1%). But three of those searches ended with another path or site, and had values up to fourfold, or 1.5 eV, apart.", "In 97 random steps of this kind, searched with one potential, a second search with twice the tries found a path more than 0.1 eV lower, or one with no barrier, in 16, where barriers averaged 0.9 eV. Three slower ones hadn't ended, and neither search can find a mechanism that wasn't among its routes.", "In our DFT code, a finer k-mesh moved barriers and reaction energies by under 0.01 eV on average (under 1%), and by 0.17 eV at most.", "Energies are electronic ones, extrapolated to no smearing, with no zero-point, thermal or entropy terms and no spin–orbit coupling. They hold for this slab and coverage, and the slab's size wasn't varied for this case."], "reacting_bonds": {"site_and_mechanism": "at an OH bonded to two Al, with the proton of a neighbour, an OH bonded to two Al", "bonds_to_form": ["H144–N161", "Si155–O128"], "bonds_to_break": ["O124–H144", "Si155–N161"], "pairs_that_the_search_drew_together": ["H151–O124"], "bonds_free_to_break_or_stay": ["O128–H151"]}, "outcome": "Two saddles were found on the path.", "values": [{"quantity": "barrier", "definition": "The energy of saddle 1 less that of the path's start. It's the path's largest rise from a minimum to a later saddle. In RPBE, another of the path's saddles or minima gives a larger value, which is the one given.", "eV": {"r²SCAN+rVV10": 0.82, "HSE06-D3(BJ)": 0.77, "rev-vdW-DF2": 0.72, "RPBE": 0.97}, "agreement": "The slab's 3 methods with dispersion span 0.10 eV, or 12% of r²SCAN+rVV10's value.", "zero_point_term_to_add_eV": {"r²SCAN+rVV10": -0.02}}, {"quantity": "saddle's energy from the gas", "definition": "The energy of saddle 1 less that of the reactants apart. It's negative where the saddle lies below the gas's level. In RPBE, another of the path's saddles or minima gives a larger value, which is the one given.", "eV": {"r²SCAN+rVV10": -0.17, "HSE06-D3(BJ)": -0.27, "rev-vdW-DF2": -0.11, "RPBE": 1.3}, "agreement": "The slab's 3 methods with dispersion agree on the sign, and span 0.16 eV, or 94% of r²SCAN+rVV10's value. RPBE, without dispersion, has the opposite sign to r²SCAN+rVV10."}, {"quantity": "reverse barrier", "definition": "The energy of saddle 1 less that of the path's end. It's the largest such rise on the way back from the path's end. In RPBE, another of the path's saddles or minima gives a larger value, which is the one given.", "eV": {"r²SCAN+rVV10": 1.19, "HSE06-D3(BJ)": 1.16, "rev-vdW-DF2": 1.08, "RPBE": 0.88}, "agreement": "The slab's 3 methods with dispersion span 0.11 eV, or 9% of r²SCAN+rVV10's value.", "zero_point_term_to_add_eV": {"r²SCAN+rVV10": 0.0}}, {"quantity": "largest rise", "definition": "Each method's own largest rise from one state to a later one, between the reactants and the products, among the states that it calculated. In r²SCAN+rVV10 it's from the path's start to saddle 1.", "eV": {"r²SCAN+rVV10": 0.82, "HSE06-D3(BJ)": 0.77, "rev-vdW-DF2": 0.72, "RPBE": 1.3}, "agreement": "The slab's 3 methods with dispersion span 0.10 eV, or 12% of r²SCAN+rVV10's value.", "zero_point_term_to_add_eV": {"r²SCAN+rVV10": -0.02}}, {"quantity": "adsorption energy", "definition": "The energy of the path's start less that of the reactants apart. It's negative where the gas binds, before it reacts. Only places near the reacting sites were searched.", "eV": {"r²SCAN+rVV10": -0.99, "HSE06-D3(BJ)": -1.04, "rev-vdW-DF2": -0.83, "RPBE": 0.33}, "agreement": "The slab's 3 methods with dispersion agree on the sign, and span 0.21 eV, or 21% of r²SCAN+rVV10's value. RPBE, without dispersion, has the opposite sign to r²SCAN+rVV10."}, {"quantity": "reaction energy", "definition": "The energy of the products apart less that of the reactants apart. It's negative where the step releases energy. The surface after was relaxed from this path's end, and may not be in its lowest form.", "eV": {"r²SCAN+rVV10": -0.67, "HSE06-D3(BJ)": -0.79, "rev-vdW-DF2": -0.59, "RPBE": 0.38}, "agreement": "The slab's 3 methods with dispersion agree on the sign, and span 0.20 eV, or 30% of r²SCAN+rVV10's value. RPBE, without dispersion, has the opposite sign to r²SCAN+rVV10."}, {"quantity": "reaction energy to the lowest product found", "definition": "The same equation's energy, to the lowest product of a separate search over sites and conformers, which a learned potential proposed and DFT relaxed. No path to that product was calculated. This case's series take this value. Its route or site, before it relaxed: at an OH bonded to two Al, with that group's own hydrogen. In it O114 is bonded to Si155, Al110 and Al100; Si155 is bonded to O114, N161, N164 and N167.", "eV": {"r²SCAN+rVV10": -1.14, "HSE06-D3(BJ)": -1.21, "rev-vdW-DF2": -0.99, "RPBE": 0.36}, "agreement": "The slab's 3 methods with dispersion agree on the sign, and span 0.22 eV, or 19% of r²SCAN+rVV10's value. RPBE, without dispersion, has the opposite sign to r²SCAN+rVV10."}, {"quantity": "reaction energy before anything leaves", "definition": "The energy of the path's end less that of the reactants apart.", "eV": {"r²SCAN+rVV10": -1.36, "HSE06-D3(BJ)": -1.43, "rev-vdW-DF2": -1.19, "RPBE": 0.43}, "agreement": "The slab's 3 methods with dispersion agree on the sign, and span 0.24 eV, or 18% of r²SCAN+rVV10's value. RPBE, without dispersion, has the opposite sign to r²SCAN+rVV10."}, {"quantity": "desorption energy of what leaves", "definition": "The energy of the products apart less that of the path's end. It includes the surface's relaxation afterwards, and no barrier to it was searched for.", "eV": {"r²SCAN+rVV10": 0.69, "HSE06-D3(BJ)": 0.64, "rev-vdW-DF2": 0.59, "RPBE": -0.05}, "agreement": "The slab's 3 methods with dispersion agree on the sign, and span 0.10 eV, or 14% of r²SCAN+rVV10's value. RPBE, without dispersion, has the opposite sign to r²SCAN+rVV10."}], "notes": ["Where two minima follow each other on the path, the saddle between them wasn't located. They can differ in conformation or in bonding.", "DFT's first path began with a bond already parted or formed, and the way there raised its top to -0.04 eV from the reactants apart in r²SCAN+rVV10. It then tried the proposed paths that start whole and whose saddles lay below that. This record gives the second path. The first's last energy is -0.68 eV.", "No rate is given, since the barrier or the vibrations that were calculated don't support one.", "HSE06-D3(BJ)'s exact exchange is on VASP's coarser grid (PRECFOCK = Fast). "], "states": {"about": "All of these are r²SCAN+rVV10's, unless a key names another method. An atom's number is its place in the cell, and a bonded neighbour is any atom within about 1.3 times the sum of the covalent radii, which at a saddle can be a mere contact. Energies count from the surface before the step, with any arriving gas far away. An imaginary wavenumber is from DFT's curvature along a direction that the optimiser's model gave, so its size is roughly a lower limit. Stiff vibrations are the harmonic ones above 1300 cm⁻¹, of the atoms around the reacting bonds alone. A slab's gap and edges are those of the whole thin slab at its k-points, surface states and underside included, so they aren't the material's own. Where a molecule has no bound empty level, its LUMO is a state of its box. The dipole is the whole cell's, and is positive where its positive end is on top. Bader's charges are from VASP's smooth valence density, in basins that critic2 found, and in tests lay up to 0.23 e from those of our DFT code (about 6% of Si's, and 10% of H's). ", "in_order": [{"state": "the surface before the step", "is": "a minimum", "lengths_Å": {"O124–H144": 0.96, "H151–O124": 2.08, "O128–H151": 0.97}, "stiff_vibrations_per_cm": [3584, 3868], "bonded_neighbours_Å": {"O124": "H144 0.96, Al110 1.82, Al103 1.93", "O128": "H151 0.97, Al109 1.82, Al100 1.92", "H144": "O124 0.96", "H151": "O128 0.97"}, "bader_charges_e": {"O124": -1.47, "O128": -1.52, "H144": 0.64, "H151": 0.68}, "gap_eV": {"r²SCAN+rVV10": 4.96, "HSE06-D3(BJ)": 5.6}, "band_edges_from_the_vacuum_eV": {"r²SCAN+rVV10": {"highest_filled": -5.57, "lowest_empty": -0.6}, "HSE06-D3(BJ)": {"highest_filled": -6.36, "lowest_empty": -0.76}}, "dipole_e_Å": 0.85}, {"state": "the arriving gas", "is": "a molecule of SiC₄N₄O₄", "lengths_Å": {"Si155–N161": 1.68}, "stiff_vibrations_per_cm": [1515, 1523, 1553, 2271], "bonded_neighbours_Å": {"Si155": "N164 1.68, N167 1.68, N161 1.68, N158 1.69", "N161": "C160 1.20, Si155 1.68"}, "bader_charges_e": {"Si155": 3.19, "N161": -1.76}, "homo_lumo_gap_eV": {"r²SCAN+rVV10": 6.77, "HSE06-D3(BJ)": 7.72}}, {"state": "the path's start", "is": "a minimum", "energy_eV": -0.99, "lengths_Å": {"H144–N161": 6.12, "Si155–O128": 4.64, "O124–H144": 0.96, "Si155–N161": 1.68, "H151–O124": 2.08, "O128–H151": 0.97}, "stiff_vibrations_per_cm": [1467, 1496, 1548, 2286, 3568, 3865], "bonded_neighbours_Å": {"O124": "H144 0.96, Al110 1.82, Al103 1.93", "O128": "H151 0.97, Al109 1.82, Al100 1.93", "H144": "O124 0.96", "H151": "O128 0.97", "Si155": "N161 1.68, N167 1.68, N158 1.69, N164 1.69", "N161": "C160 1.20, Si155 1.68"}, "bader_charges_e": {"O124": -1.47, "O128": -1.52, "H144": 0.63, "H151": 0.67, "Si155": 3.19, "N161": -1.79, "sum over the atoms from the gas": -0.02}, "gap_eV": {"r²SCAN+rVV10": 4.22, "HSE06-D3(BJ)": 5.28}, "dipole_e_Å": 0.74}, {"state": "saddle 1", "is": "a saddle", "energy_eV": -0.17, "lengths_Å": {"H144–N161": 2.4, "Si155–O128": 2.2, "O124–H144": 0.96, "Si155–N161": 1.72, "H151–O124": 2.14, "O128–H151": 0.98}, "angles_deg": {"O124–H144–N161": 115, "Si155–N161–H144": 119, "N161–Si155–O128": 83, "H151–O128–Si155": 101}, "stiff_vibrations_per_cm": [1378, 1444, 1494, 2206, 3430, 3882], "bonded_neighbours_Å": {"O124": "H144 0.96, Al110 1.81, Al103 1.91", "O128": "H151 0.98, Al109 1.92, Al100 2.37, Si155 2.20", "H144": "O124 0.96", "H151": "O128 0.98", "Si155": "N158 1.72, N161 1.72, N164 1.73, N167 1.77, O128 2.20", "N161": "C160 1.21, Si155 1.72"}, "bader_charges_e": {"O124": -1.48, "O128": -1.49, "H144": 0.65, "H151": 0.67, "Si155": 3.17, "N161": -1.74}, "gap_eV": {"r²SCAN+rVV10": 4.97, "HSE06-D3(BJ)": 5.91}, "dipole_e_Å": -0.15, "other_bonds_since_the_reactants": "Al100–O128 parted"}, {"state": "intermediate 1", "is": "a minimum", "energy_eV": -0.2, "lengths_Å": {"H144–N161": 2.29, "Si155–O128": 1.93, "O124–H144": 0.96, "Si155–N161": 1.75, "H151–O124": 2.21, "O128–H151": 0.99}, "other_bonds_since_the_reactants": "Al100–O128 parted"}, {"state": "intermediate 2", "is": "a minimum", "energy_eV": -0.41, "lengths_Å": {"H144–N161": 1.78, "Si155–O128": 1.64, "O124–H144": 1.0, "Si155–N161": 1.92, "H151–O124": 1.02, "O128–H151": 2.32}}, {"state": "saddle 2", "is": "a saddle", "energy_eV": -0.35, "lengths_Å": {"H144–N161": 1.37, "Si155–O128": 1.62, "O124–H144": 1.12, "Si155–N161": 2.24, "H151–O124": 1.0, "O128–H151": 2.31}, "angles_deg": {"O124–H144–N161": 158, "Si155–N161–H144": 107, "N161–Si155–O128": 91, "H151–O128–Si155": 103}, "stiff_vibrations_per_cm": [1384, 1412, 1430, 1468, 1735, 2163, 3214], "bonded_neighbours_Å": {"O124": "H151 1.00, H144 1.12, Al110 1.91, Al103 2.04", "O128": "Si155 1.62, Al109 1.87, Al100 2.29", "H144": "O124 1.12", "H151": "O124 1.00", "Si155": "O128 1.62, N158 1.75, N167 1.75, N164 1.81, N161 2.24", "N161": "C160 1.21, Si155 2.24"}, "bader_charges_e": {"O124": -1.46, "O128": -1.62, "H144": 0.63, "H151": 0.7, "Si155": 3.17, "N161": -1.57}, "gap_eV": {"r²SCAN+rVV10": 5.38, "HSE06-D3(BJ)": 6.25}, "dipole_e_Å": -0.37}, {"state": "the path's end", "is": "a minimum", "energy_eV": -1.36, "lengths_Å": {"H144–N161": 1.04, "Si155–O128": 1.59, "O124–H144": 1.83, "Si155–N161": 3.76, "H151–O124": 0.97, "O128–H151": 2.3}, "stiff_vibrations_per_cm": [1424, 1454, 1534, 2166, 3088, 3600], "bonded_neighbours_Å": {"O124": "H151 0.97, Al110 1.83, Al103 1.95", "O128": "Si155 1.59, Al109 1.87, Al100 2.17", "H144": "N161 1.04", "H151": "O124 0.97", "Si155": "O128 1.59, N167 1.69, N164 1.72, N158 1.72", "N161": "H144 1.04, C160 1.21"}, "bader_charges_e": {"O124": -1.5, "O128": -1.63, "H144": 0.58, "H151": 0.67, "Si155": 3.19, "N161": -1.49}, "gap_eV": {"r²SCAN+rVV10": 5.19, "HSE06-D3(BJ)": 6.04}, "dipole_e_Å": 0.03}, {"state": "the surface after the step", "is": "a minimum", "lengths_Å": {"Si155–O128": 1.59, "H151–O124": 0.97, "O128–H151": 2.28}, "stiff_vibrations_per_cm": [1428, 1459, 1496, 3646], "bonded_neighbours_Å": {"O124": "H151 0.97, Al110 1.81, Al103 1.89", "O128": "Si155 1.59, Al109 1.87, Al100 2.14", "H151": "O124 0.97", "Si155": "O128 1.59, N167 1.70, N164 1.72, N158 1.74"}, "bader_charges_e": {"O124": -1.5, "O128": -1.63, "H151": 0.67, "Si155": 3.19}, "gap_eV": {"r²SCAN+rVV10": 4.92, "HSE06-D3(BJ)": 5.74}, "band_edges_from_the_vacuum_eV": {"r²SCAN+rVV10": {"highest_filled": -6.33, "lowest_empty": -1.4}, "HSE06-D3(BJ)": {"highest_filled": -7.11, "lowest_empty": -1.37}}, "dipole_e_Å": 0.27}, {"state": "the leaving gas", "is": "a molecule of CHNO", "lengths_Å": {"H144–N161": 1.01}, "stiff_vibrations_per_cm": [2186, 3650], "bonded_neighbours_Å": {"H144": "N161 1.01", "N161": "H144 1.01, C160 1.21"}, "bader_charges_e": {"H144": 0.53, "N161": -1.44}, "homo_lumo_gap_eV": {"r²SCAN+rVV10": 6.99, "HSE06-D3(BJ)": 7.81}}]}, "structures": {"about": "Positions in Å of the reacting groups and the atoms that hold them, with the vacuum along +z. The slab is periodic in its plane, so two bonded atoms may be printed a cell apart. The minima and saddles are r²SCAN+rVV10's.", "the path's start": "Al100 1.80 5.19 11.37; Al103 5.39 8.30 11.39; Al109 3.57 3.13 11.72; Al110 2.67 7.80 11.72; O124 4.21 7.33 12.57; O128 3.17 4.65 12.62; H144 4.38 7.60 13.47; H151 3.93 5.27 12.63; Si155 0.24 3.91 16.14; O156 0.21 0.11 15.26; C157 -0.02 1.24 15.43; N158 -0.31 2.39 15.64; O159 -2.67 6.49 15.28; C160 -1.75 5.78 15.40; N161 -0.79 5.08 15.54; O162 3.98 3.38 15.29; C163 2.89 3.79 15.39; N164 1.78 4.24 15.52; O165 0.60 4.78 20.00; C166 0.45 4.39 18.92; N167 0.27 3.92 17.83", "saddle 1": "Al100 1.73 5.21 11.33; Al103 5.40 8.30 11.38; Al109 3.59 3.12 11.76; Al110 2.69 7.79 11.71; O124 4.24 7.31 12.52; O128 3.30 4.57 12.98; H144 4.40 7.47 13.45; H151 4.04 5.20 12.81; Si155 3.27 4.57 15.19; O156 1.21 1.34 15.43; C157 1.57 2.44 15.24; N158 1.88 3.58 15.00; O159 2.33 8.18 16.19; C160 2.66 7.21 15.64; N161 3.00 6.26 14.97; O162 6.59 3.36 16.56; C163 5.72 3.65 15.85; N164 4.87 3.92 15.02; O165 3.69 5.38 19.13; C166 3.49 4.99 18.04; N167 3.26 4.56 16.95", "saddle 2": "Al100 1.72 5.19 11.37; Al103 5.44 8.33 11.34; Al109 3.58 3.12 11.77; Al110 2.66 7.77 11.66; O124 4.24 7.23 12.59; O128 3.22 4.52 12.96; H144 3.91 7.15 13.66; H151 4.59 6.30 12.46; Si155 3.31 4.44 14.58; O156 0.12 3.31 16.44; C157 0.96 3.92 15.92; N158 1.76 4.63 15.36; O159 2.30 8.02 16.46; C160 2.78 7.36 15.62; N161 3.26 6.66 14.75; O162 4.93 1.09 15.87; C163 4.19 1.89 15.43; N164 3.40 2.66 14.95; O165 6.20 6.28 16.45; C166 5.53 5.53 15.87; N167 4.90 4.69 15.26", "the path's end": "Al100 1.74 5.19 11.38; Al103 5.40 8.31 11.40; Al109 3.59 3.11 11.73; Al110 2.70 7.78 11.69; O124 4.22 7.38 12.64; O128 3.20 4.55 12.85; H144 3.60 7.99 14.25; H151 4.49 6.45 12.66; Si155 3.32 4.55 14.44; O156 1.02 6.36 16.99; C157 1.47 5.79 16.08; N158 1.87 5.20 15.10; O159 1.27 9.75 15.28; C160 2.18 9.02 15.12; N161 3.10 8.24 15.13; O162 4.22 1.74 16.97; C163 3.87 2.37 16.05; N164 3.50 2.96 15.07; O165 6.08 7.16 15.73; C166 5.34 6.32 15.41; N167 4.62 5.40 15.11"}, "run_times": ["search for the step's paths with the learned potential PET-MAD and D3(BJ) (167 atoms): 15,435 s on 16 vCPUs (AMD EPYC).", "first guesses at the step's saddles with the learned potential PET-MAD and D3(BJ) (167 atoms): 718 s on 16 vCPUs (AMD EPYC).", "searches for saddles and their ends with a learned potential, and not DFT, 3 runs (167 atoms): 58 to 927 s each on one shared H100.", "turning groups about their bonds, with no energies: 6 s on 4 vCPUs (AMD EPYC).", "relaxations with a learned potential, and not DFT, 2 runs (163 to 167 atoms): 53 to 65 s each on one shared H100.", "checks of the proposed structures with the learned potential PET-MAD and D3(BJ), 2 runs (167 atoms): 65 to 5,296 s each on 8 vCPUs (AMD EPYC, Intel Xeon).", "r²SCAN+rVV10 relaxation in VASP, with the learned potential PET-MAD choosing the steps, 11 runs (154 to 167 atoms): 426 to 2,447 s each on 32 vCPUs (AMD EPYC, Intel Xeon).", "r²SCAN+rVV10 single point in VASP, after a rough start in RPBE, 23 runs (154 to 167 atoms): 291 to 659 s each on 32 vCPUs (AMD EPYC, Intel Xeon).", "r²SCAN+rVV10 relaxation of a molecule in VASP, with the learned potential PET-MAD choosing the steps, 4 runs (4 to 13 atoms): 115 to 3,559 s each on 8 vCPUs (AMD EPYC, Intel Xeon).", "r²SCAN+rVV10 single point of a molecule in VASP, after a rough start in RPBE, 3 runs (4 to 13 atoms): 99 to 254 s each on 8 vCPUs (AMD EPYC, Intel Xeon).", "r²SCAN+rVV10 search for saddles and their ends in VASP, with the learned potential PET-MAD choosing the steps, 5 runs (167 atoms): 5,283 to 18,349 s each on 32 vCPUs (AMD EPYC, Intel Xeon).", "search for the lowest product with the learned potential PET-MAD and D3(BJ) (167 atoms): 802 s on 16 vCPUs (AMD EPYC).", "relaxations with the learned potential PET-MAD and D3(BJ) (163 atoms): 327 s on 16 vCPUs (Intel Xeon).", "rev-vdW-DF2 single point in VASP, after a rough start in RPBE, 12 runs (154 to 167 atoms): 317 to 500 s each on 16 vCPUs (AMD EPYC, Intel Xeon).", "RPBE single point in VASP, after a rough start in RPBE, 12 runs (154 to 167 atoms): 245 to 412 s each on 16 vCPUs (AMD EPYC, Intel Xeon).", "HSE06-D3(BJ) single point in VASP, after a rough start in RPBE, 12 runs (154 to 167 atoms): 426 to 1,425 s each on 32 vCPUs (AMD EPYC, Intel Xeon).", "rev-vdW-DF2 single point of a molecule in VASP, after a rough start in RPBE, 3 runs (4 to 13 atoms): 26 to 176 s each on 8 vCPUs (AMD EPYC).", "RPBE single point of a molecule in VASP, after a rough start in RPBE, 3 runs (4 to 13 atoms): 16 to 73 s each on 8 vCPUs (AMD EPYC, Intel Xeon).", "HSE06-D3(BJ) single point of a molecule in VASP, after a rough start in RPBE, 3 runs (4 to 13 atoms): 24 to 145 s each on 8 vCPUs (AMD EPYC).", "r²SCAN+rVV10 force constants by finite differences in VASP, 11 runs (154 to 167 atoms): 5,951 to 17,332 s each on 32 vCPUs (AMD EPYC, Intel Xeon).", "r²SCAN+rVV10 force constants by finite differences in VASP, 4 runs (4 to 13 atoms): 327 to 4,365 s each on 8 vCPUs (AMD EPYC, Intel Xeon)."]}